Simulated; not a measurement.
{"title": "The residual resistivity of Ru (hcp) with As on sites of Ru, 12.0 for each 100 of all its sites", "composition, at.%": {"Ru": 88.0, "As": 12.0}, "the perfect crystal": "Ru (hcp), P6_3/mmc (194)", "series": ["The residual resistivity of Ru (hcp) with As on sites of Ru", "The residual resistivity of Ru (hcp) with defects, about 12 for each 100 of all the crystal's sites", "The residual resistivity of metals with As on sites of the host, about 12 for each 100 of all the crystal's sites"], "method": "The Kubo–Greenwood formula, summed by our own script on the levels and velocities of plane-wave PAW DFT in VASP 6.6.1, in r²SCAN, PBEsol and LDA, all on structures that PBEsol relaxed at 400 eV on 2×2×2 k-points. Each method has one self-consistent run on each cell, on 8 other inequivalent k-points, at 400 eV, with a Gaussian smearing of 0.1 eV and the PBE PAW datasets As and Ru. The runs have no spin, and no moments were tried. A periodic cell conducts perfectly by itself, so each one's conductivity, as a mean over directions, was summed with an added scattering rate η of 0.1 to 0.5 eV (a Lorentzian's half width), and fitted to 1/(ρ + aη) + cη. The result is the cells' mean ρ, and the extrapolation is our own. The atoms are at rest, so it leaves out phonons, as well as grain boundaries, surfaces, spin–orbit coupling and localisation beyond the cell.", "structures found by": "Three supercells of different shapes each had 192 Ru sites. In each, 23 random Ru atoms were replaced by As. Each cell was shaken and relaxed on the learned potential PET-MAD, and PBEsol then relaxed its atoms and its cell. The disorder is frozen in, and wasn't annealed. We didn't calculate whether the crystal would hold so much, or would hold it in this form, so a real film may instead have other defects, clusters or a second phase.", "our tests": "We compared about 680 of our results with about 3 defects for each 100 sites, in PBEsol, with the dilute limit by another method and program, which they needn't match exactly. In hosts with ample carriers, about 530 defects with no spin gave a median of 0.99 times that limit, with four fifths between 0.78 and 1.22 times, and all between 0.3 and 2.5. Another 70 weak scatterers, whose limit is under 5 µΩ·cm, gave 0.8 to 2.3 times, and 34 that were run with spin 0.2 to 1.9. In semimetals and other hosts with few carriers, 46 gave 0.1 to 3.3 times. That leaves out the cases that we call unresolved and ten whose guests lay in another place, and no larger amount was compared. The functionals share these errors, so their spread is no bound on them.", "lab check": "This method narrowly passed its lab check on crystals. r²SCAN (or PBEsol, for three with moments) was off by a factor of 1.32 on average, where our limit for passing is 1.35, against the measured residual resistivities of 21 crystals with 2 to 26% of vacancies or solutes. It gave 0.6 to 1.3 times the measured value, but 3.5 times for one nitride whose perfect crystal is unstable. It put in the right order all ten pairs that differ only in amount, and whose measured values differ by over 20%. None had interstitials or exchanged atoms, and none was of NiAl, TiN, Ru, Mo, Rh or Ir.", "results": {"r²SCAN": {"the residual resistivity, in µΩ·cm": 82.4, "the same from each cell alone, µΩ·cm": [81.2, 81.6, 84.4], "the same from η of 0.2 to 0.6 eV, µΩ·cm": 82.4, "the same for the perfect crystal, which should give zero, µΩ·cm": 0.3, "states at the Fermi level, per eV and atom": 0.81, "the perfect crystal's states there": 0.83}, "PBEsol": {"the residual resistivity, in µΩ·cm": 81.2, "the same from each cell alone, µΩ·cm": [79.7, 80.6, 83.3], "the same from η of 0.2 to 0.6 eV, µΩ·cm": 81.1, "the same for the perfect crystal, which should give zero, µΩ·cm": 0.3, "states at the Fermi level, per eV and atom": 0.85, "the perfect crystal's states there": 0.85}, "LDA": {"the residual resistivity, in µΩ·cm": 80.2, "the same from each cell alone, µΩ·cm": [78.6, 79.7, 82.3], "the same from η of 0.2 to 0.6 eV, µΩ·cm": 80.2, "the same for the perfect crystal, which should give zero, µΩ·cm": 0.3, "states at the Fermi level, per eV and atom": 0.85, "the perfect crystal's states there": 0.86}}, "the methods' range, as % of their mean": 3, "the resistivity over the number of defects for each 100 of all the sites, µΩ·cm": {"r²SCAN": 6.9, "PBEsol": 6.8, "LDA": 6.7}, "each element's rough share of the states at the Fermi level within the atoms' spheres, in r²SCAN, %": {"Ru": 98, "As": 2}, "the relaxed cells, in PBEsol": {"density, g/cm³": 12.1, "the perfect crystal's density, g/cm³": 12.7, "swelling over the perfect crystal with as many sites, % by volume (unsure by 0.5 points or more)": 1.7, "the largest principal strain of any cell against the perfect crystal, at equal volumes, % (unsure by up to 2 points)": 0.6, "rms move of the atoms from their sites, Å": 0.11, "shortest and typical distance from an atom of the first element to the nearest of the second, Å": {"As–As": [2.77, 2.93], "As–Ru": [2.39, 2.53], "Ru–Ru": [2.52, 2.6]}}, "the first cell": {"vectors, Å": [[5.404, -9.375, -8.591], [10.748, 0.027, 8.522], [-5.416, -9.341, 8.546]], "atoms, Å": [["As", 0.01, -12.55, 1.17], ["As", 4.03, -14.75, 5.3], ["As", 5.59, -12.41, 5.28], ["As", 3.96, -10.31, 0.92], ["As", 3.93, -10.01, 5.56], ["As", 3.89, -8.59, 3.17], ["As", 2.68, -7.72, 9.67], ["As", 8.16, -17.08, 5.08], ["As", 6.62, -8.59, -1.0], ["As", 5.35, -6.24, 3.26], ["As", 5.35, -6.21, 7.33], ["As", 9.49, -14.56, 5.25], ["As", 7.88, -12.43, 0.99], ["As", 6.6, -8.67, -5.56], ["As", 10.7, -10.75, 3.23], ["As", 10.74, -10.81, 7.21], ["As", 8.15, -7.91, -3.33], ["As", 6.84, -3.77, 3.17], ["As", 10.97, -12.73, 0.98], ["As", 10.48, -10.86, -1.06], ["As", 6.77, -0.93, 5.19], ["As", 12.2, -8.45, -0.9], ["As", 1.36, -3.92, -1.1], ["Ru", 1.34, -14.89, 1.04], ["Ru", 2.7, -15.6, 3.19], ["Ru", 1.37, -13.28, 3.24], ["Ru", 0.02, -12.49, 5.32], ["Ru", 1.3, -13.22, 7.5], ["Ru", -1.35, -10.13, 5.33], ["Ru", -0.06, -10.91, 7.47], ["Ru", -2.72, -7.8, 5.32], ["Ru", -1.41, -8.59, 7.47], ["Ru", 2.69, -17.15, 0.99], ["Ru", 4.11, -17.95, 3.11], ["Ru", 5.32, -15.53, 7.44], ["Ru", 2.65, -12.54, 1.0], ["Ru", 3.98, -13.24, 3.11], ["Ru", 2.68, -12.53, 5.36], ["Ru", 4.03, -13.22, 7.53], ["Ru", 1.34, -10.12, 1.07], ["Ru", 2.65, -10.97, 3.23], ["Ru", 1.29, -10.13, 5.36], ["Ru", 2.67, -10.9, 7.49], ["Ru", 1.3, -10.16, 9.57], ["Ru", 2.7, -10.83, 11.68], ["Ru", 0.0, -7.82, 1.06], ["Ru", 1.29, -8.59, 3.21], ["Ru", -0.03, -7.8, 5.33], ["Ru", 1.31, -8.55, 7.45], ["Ru", -0.07, -7.76, 9.56], ["Ru", 1.28, -8.53, 11.6], ["Ru", -1.38, -5.46, 5.33], ["Ru", -0.05, -6.23, 7.47], ["Ru", 4.02, -14.83, 1.04], ["Ru", 5.38, -15.64, 3.14], ["Ru", 2.69, -12.49, -3.27], ["Ru", 4.01, -13.26, -1.14], ["Ru", 6.64, -14.76, 5.3], ["Ru", 8.06, -15.45, 7.49], ["Ru", 5.3, -12.52, 1.01], ["Ru", 6.72, -13.23, 3.13], ["Ru", 6.73, -13.22, 7.5], ["Ru", 5.39, -12.43, 9.59], ["Ru", 6.7, -13.23, 11.74], ["Ru", 4.03, -10.14, -3.25], ["Ru", 5.31, -10.99, -1.18], ["Ru", 5.34, -10.89, 3.12], ["Ru", 5.4, -10.86, 7.53], ["Ru", 4.03, -10.15, 9.59], ["Ru", 5.36, -10.88, 11.72], ["Ru", 2.72, -7.8, -3.22], ["Ru", 3.97, -8.6, -1.09], ["Ru", 2.66, -7.79, 1.06], ["Ru", 2.64, -7.77, 5.38], ["Ru", 3.97, -8.48, 7.58], ["Ru", 4.03, -8.58, 11.69], ["Ru", 9.37, -17.9, 7.35], ["Ru", 1.36, -5.48, 1.07], ["Ru", 2.62, -6.2, 3.21], ["Ru", 1.3, -5.45, 5.32], ["Ru", 2.56, -6.2, 7.42], ["Ru", 6.67, -14.82, 1.02], ["Ru", 8.1, -15.44, 3.19], ["Ru", -0.01, -3.13, 1.07], ["Ru", 1.36, -3.9, 3.15], ["Ru", 5.39, -12.49, -3.29], ["Ru", 6.69, -13.26, -1.17], ["Ru", 9.4, -14.82, 9.59], ["Ru", -0.01, -15.59, 3.2], ["Ru", 8.14, -12.43, 5.28], ["Ru", 9.45, -13.14, 7.53], ["Ru", 8.03, -12.43, 9.62], ["Ru", -1.34, -13.3, 3.23], ["Ru", 6.65, -10.11, 1.03], ["Ru", 7.93, -10.87, 3.2], ["Ru", 6.71, -10.09, 5.31], ["Ru", 7.99, -10.88, 7.47], ["Ru", 6.72, -10.11, 9.63], ["Ru", 8.06, -10.89, 11.72], ["Ru", 6.68, -10.1, 13.86], ["Ru", -2.72, -10.87, 7.44], ["Ru", 5.43, -7.83, -3.17], ["Ru", 5.36, -7.73, 1.09], ["Ru", 6.73, -8.58, 3.16], ["Ru", 5.37, -7.79, 5.34], ["Ru", 6.75, -8.57, 7.46], ["Ru", 5.47, -7.77, 9.65], ["Ru", 6.73, -8.56, 11.74], ["Ru", 5.43, -7.81, 13.85], ["Ru", -4.08, -8.56, 7.5], ["Ru", 4.07, -5.48, -3.19], ["Ru", 5.37, -6.2, -1.07], ["Ru", 4.04, -5.45, 1.06], ["Ru", 3.98, -5.4, 5.32], ["Ru", 4.04, -5.55, 9.54], ["Ru", 5.36, -6.19, 11.71], ["Ru", 10.69, -15.56, 7.37], ["Ru", -2.69, -12.47, 5.31], ["Ru", 4.08, -3.93, -1.07], ["Ru", 2.67, -3.11, 1.06], ["Ru", 3.96, -3.84, 3.18], ["Ru", 2.68, -3.1, 5.35], ["Ru", 4.01, -3.77, 7.5], ["Ru", 9.42, -13.09, 2.9], ["Ru", 1.33, -0.82, 1.01], ["Ru", 2.71, -1.6, 3.16], ["Ru", 6.72, -10.17, -3.38], ["Ru", 7.94, -10.9, -1.18], ["Ru", -0.05, -17.14, 0.96], ["Ru", 10.81, -12.46, 5.2], ["Ru", 1.36, -13.32, -1.15], ["Ru", 9.29, -10.03, 1.02], ["Ru", 9.33, -10.08, 5.28], ["Ru", 9.41, -10.11, 9.6], ["Ru", -0.02, -10.91, 3.23], ["Ru", 9.32, -8.49, -1.17], ["Ru", 8.07, -7.78, 1.06], ["Ru", 9.37, -8.5, 3.17], ["Ru", 8.05, -7.77, 5.31], ["Ru", 9.42, -8.51, 7.45], ["Ru", 8.08, -7.81, 9.6], ["Ru", -1.33, -8.58, 3.2], ["Ru", 1.29, -14.79, 5.35], ["Ru", 8.08, -6.17, -1.03], ["Ru", 6.71, -5.44, 1.04], ["Ru", 8.13, -6.24, 3.16], ["Ru", 6.73, -5.45, 5.22], ["Ru", 8.11, -6.24, 7.43], ["Ru", 6.75, -5.55, 9.59], ["Ru", 8.06, -6.21, 11.72], ["Ru", 12.13, -14.81, 5.26], ["Ru", 2.67, -15.59, -1.12], ["Ru", 5.4, -3.1, 1.04], ["Ru", 5.34, -3.13, 5.32], ["Ru", 6.79, -3.94, 7.39], ["Ru", 12.18, -13.32, 3.13], ["Ru", -1.39, -10.11, 9.59], ["Ru", 5.35, -1.53, 3.16], ["Ru", 9.38, -10.16, -3.27], ["Ru", 12.14, -10.07, 5.22], ["Ru", 2.64, -10.96, -1.15], ["Ru", 10.71, -7.81, 1.04], ["Ru", 12.13, -8.5, 3.14], ["Ru", 10.77, -7.77, 5.3], ["Ru", 1.36, -8.52, -1.09], ["Ru", 9.45, -5.43, 1.05], ["Ru", 10.75, -6.22, 3.15], ["Ru", 9.43, -5.43, 5.29], ["Ru", 10.71, -6.25, 7.44], ["Ru", 9.42, -5.44, 9.58], ["Ru", 0.0, -6.25, 3.21], ["Ru", 2.68, -12.45, 9.58], ["Ru", 9.48, -3.89, 3.16], ["Ru", 8.12, -3.16, 5.33], ["Ru", 9.4, -3.88, 7.46], ["Ru", 8.11, -3.08, 9.57], ["Ru", -1.35, -3.9, 3.2], ["Ru", 8.02, -1.55, 7.41], ["Ru", 12.04, -10.2, 1.03], ["Ru", 13.49, -10.93, 3.11], ["Ru", 5.73, -17.36, 5.44], ["Ru", 13.5, -7.74, 1.06], ["Ru", 4.02, -8.61, -5.38], ["Ru", 6.7, -14.78, 9.58], ["Ru", 13.47, -6.23, 3.18], ["Ru", 12.11, -5.46, 5.27], ["Ru", 2.72, -6.27, -1.08], ["Ru", 10.77, -3.08, 5.28], ["Ru", 4.04, -10.13, 13.85], ["Ru", 10.7, -1.49, 7.45], ["Ru", 14.76, -10.11, 0.97], ["Ru", 5.31, -10.98, -5.42]]}, "run_times": ["relaxations with the learned potential PET-MAD, and not DFT, 4 runs (192 atoms): 36 to 101 s each on 4 vCPUs (AMD EPYC).", "PBEsol relaxation, in VASP, 7 runs (192 atoms): 547 to 5,972 s each on 32 vCPUs (AMD EPYC, Intel Xeon).", "r²SCAN single point with optical matrix elements, in VASP, 6 runs (192 atoms): 1,785 to 8,520 s each on 32 vCPUs (AMD EPYC, Intel Xeon).", "PBEsol single point with optical matrix elements, in VASP, 6 runs (192 atoms): 1,512 to 2,406 s each on 32 vCPUs (AMD EPYC, Intel Xeon).", "LDA single point with optical matrix elements, in VASP, 6 runs (192 atoms): 1,938 to 7,231 s each on 32 vCPUs (AMD EPYC)."]}